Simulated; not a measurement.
{"series": "the Si 2p line of Si that is bonded to three N and one O at an interface, from that of the amorphous Si₃N₄ there, by the stack", "what_changes": "the stack, and the atom's own place and strain", "about": "These values are gathered from the members' own records, and the series may have further members that aren't given here. A pair of members is compared in the methods that have both. The methods disagree on it if two put it in opposite orders, each by more than any stated margin, and it's otherwise too close to tell if one is within that margin. Signs are counted likewise. A percentage is null where the mean size is within the margin. Agreement between methods doesn't show that they're right.", "quantities": [{"quantity": "its shift, in eV", "methods_and_checks": ["XPS binding energies by ΔSCF in VASP 6.6.1, with plane waves to 420 eV and PAW potentials, in the screened hybrid HSE06, the meta-GGA r²SCAN and the GGA PBEsol, each self-consistent. A binding energy is the total energy with one core electron taken from one atom, less the ground state's, with the atoms held. The valence electrons relax about the hole. The hole is spherical and has no spin, and the other core electrons are frozen, so there are no multiplets, spin–orbit splittings, satellites or widths. The structures were relaxed beforehand in our DFT code's HSE06. The runs have the one k-point (¼, ¼, ¼). The electron leaves the cell, and the hole's periodic images are removed by this study's own solution of Komsa and Pasquarello's model, with the layers' calculated optical permittivities. That leaves a lone hole at its nearest interface, with the thick layer on each side going on for ever, and with any layer of under 8.5 Å between them as it is. No layer has free carriers. Each binding energy is calculated as a difference from the same line in a gas, and put on an absolute scale by the measured Si 2p at 107.3 eV in SiH₄ (as given in Ozaki, arXiv:1607.05544, 2016). A shift uses no measured value. The valence edge of amorphous Si₃N₄ is its bulk's, at the layer's middle in the clean stack, in each functional's own bands, and a crystal's includes spin–orbit coupling. Its distance from this cell's last filled level is our DFT code's, with r²SCAN's for PBEsol. A measurement from the Fermi level is higher by that level's height over the edge. Against measurements, this study's HSE06 values (r²SCAN's at metals) were off on average by 0.32 eV (28.4%) in 55 shifts of atoms at interfaces or defects (with the right sign in 50 of the 51 of 0.3 eV or more), 0.33 eV (12.1%) in 16 shifts between layers (with the right sign in 16 of the 16 of 0.3 eV or more) and 0.42 eV (42% of a typical shift of 1 eV) in 38 lines counted from another element's or from a metal's Fermi level. Our marks are 25% with nine right signs in ten for each of the first two groups, and 0.5 eV for the third. By those, the first misses. Without GeO₂'s values, whose miss led us to change Ge's PAW file, the first group was 0.29 eV (26.6%) off, and the first misses. 49 more measured values have no calculated one. A measured peak's assignment to a bonding is itself often inferred, and some were measured on another shell, as Ga's and Ge's 3d. Of the shifts in the first two groups, Si's 36 were 0.20 eV (10.8%) off. As a test of the frozen core, HSE06's shifts between gas molecules were set against all-electron ΔSCF in PySCF: Si 2p was, on average over 5 shifts, 0.26 eV (12%) too large. Each value is one atom's, in one small model, and atoms of one bonding differ by a few tenths of an eV in a glass. The core is frozen but for the hole."], "members": [{"member": "Si107 in a stack of SiO₂ on Si₃N₄ (model 2), 1.1 Å into the amorphous Si₃N₄ from interface 1", "HSE06": 0.23, "r²SCAN": 0.24, "PBEsol": 0.24}, {"member": "Si11 in a stack of amorphous Al₂O₃ on amorphous Si₃N₄, at interface 1", "note": "Its offsets depend much on the model, and shouldn't be taken for a real stack's. It puts Al₂O₃'s conduction edge over 1 eV under Si₃N₄'s, where this study's stacks of each on Si imply about 0.3 eV.", "HSE06": 0.97, "r²SCAN": 0.97, "PBEsol": 0.92}, {"member": "Si127 in a stack of SiO₂ on Si₃N₄ (model 2), 0.9 Å into the amorphous Si₃N₄ from interface 2", "HSE06": 1.01, "r²SCAN": 1.01, "PBEsol": 0.95}, {"member": "Si161 in a stack of SiO₂ on Si₃N₄, 2.4 Å into the amorphous Si₃N₄ from interface 1", "HSE06": 0.67, "r²SCAN": 0.68, "PBEsol": 0.64}, {"member": "Si179 in a stack of SiO₂ on Si₃N₄, at interface 2", "HSE06": 0.1, "r²SCAN": 0.12, "PBEsol": 0.1}, {"member": "Si41 in a stack of amorphous Al₂O₃ on amorphous Si₃N₄, 0.2 Å into the amorphous Si₃N₄ from interface 2", "note": "Its offsets depend much on the model, and shouldn't be taken for a real stack's. It puts Al₂O₃'s conduction edge over 1 eV under Si₃N₄'s, where this study's stacks of each on Si imply about 0.3 eV.", "HSE06": 0.24, "r²SCAN": 0.25, "PBEsol": 0.25}], "agreement": {"margin": 0.1, "all methods": {"on_each_member's_sign": {"agree": 5, "disagree": 0, "too_close_to_tell": 1}, "on_each_pair's_order": {"agree": 13, "disagree": 0, "too_close_to_tell": 2}}, "r²SCAN against HSE06": {"on_each_member's_sign": {"agree": 5, "disagree": 0, "too_close_to_tell": 1}, "on_each_pair's_order": {"agree": 13, "disagree": 0, "too_close_to_tell": 2}, "mean_difference": 0.00833, "mean_absolute_difference_as_percent_of_the_mean_size": 1.6, "mean_absolute_difference_in_changes_between_members_as_percent_of_their_mean_size": 1.8}, "PBEsol against HSE06": {"on_each_member's_sign": {"agree": 5, "disagree": 0, "too_close_to_tell": 1}, "on_each_pair's_order": {"agree": 13, "disagree": 0, "too_close_to_tell": 2}, "mean_difference": -0.02, "mean_absolute_difference_as_percent_of_the_mean_size": 5.0, "mean_absolute_difference_in_changes_between_members_as_percent_of_their_mean_size": 7.8}}}]}